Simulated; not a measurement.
{"formula": "Sr7CaMn2Fe6O24", "space_group": "Amm2", "property": "orbital make-up of the electronic states", "method": {"name": "r²SCAN+U (U = 1.7 eV on Mn and 2.5 eV on Fe), with Löwdin's projections of the states", "program": "our DFT code", "known_error": "In our tests on eleven compounds of Cr to Ni, VASP's U, which acts on other orbitals than our DFT code's, gave the d states 1 to 9 points more of the valence edge, in one made the lowest empty state another band's, and moved the d states' centre up by up to 0.4 eV and the anion's p down by up to 0.6 in the five where those were compared, while another choice of orbitals often changes a share by 10 to 60% of itself."}, "notes": ["Our DFT code projects the states on free atoms' orbitals, made orthogonal by Löwdin's method, and our own script averages over energy, so counts and shares are approximate.", "A shell's centre is the mean energy of the middle 80% of its filled states, over all its element's atoms, and its marks are the means around their 10% and 90% points. Its count includes its share of the bonds, so a formally empty shell has one too.", "What a shell has below the lowest energy that is counted, as in the 2s bands of N, O and F, is left out, so its count can be short.", "Energies are from the Fermi level, and states are counted down to −12 eV. A shell may have gaps between its marks, so its centre is a mean and needn't be a level. Weight in a distant band can pull a mark far out, and the centre too.", "The U lowers the filled states of the shell that it acts on and raises the empty ones, so these figures depend on its size.", "Densities of states are of both spins, and are converged to about 5%, except beside narrow peaks and in dips. Those at the Fermi level are averaged over about 0.1 eV, so beside a steep edge they take in its tail.", "The rest of the states lies in shells that aren't named, such as most elements' outer s, or in no orbital, as between the atoms. Most metals' empty p shells aren't projected on, so their neighbours' counts and shares take in part of that weight.", "The empty d shells of Sr and Ca are projected on for the shares, and not for the counts.", "The d shells of Sr and Ca are wide enough to take in part of the neighbours' states, so their weight at the Fermi level can be too high.", "The remaining notes are on the crystal's structure and ground state.", "r²SCAN+U can choose the wrong magnetic order, or give one to a crystal that really has none."], "caution": "The crystal's structure or ground state is in some doubt; see the notes after the results.", "values": {"filled_shells": {"Mn 3d": {"electrons_per_atom": 4.8, "centre_eV": -3.96, "lower_mark_eV": -5.4, "upper_mark_eV": -1.0}, "Fe 3d": {"electrons_per_atom": 5.6, "centre_eV": -5.96, "lower_mark_eV": -7.3, "upper_mark_eV": -2.2}, "O 2p": {"electrons_per_atom": 5.1, "centre_eV": -2.51, "lower_mark_eV": -5.4, "upper_mark_eV": -0.7}}, "states_at_the_fermi_level_per_eV_per_atom": 0.12, "mean_states_per_eV_per_atom_in_ranges_from_the_fermi_level": {"−1.5 to 0 eV": 0.79, "−0.3 to 0 eV": 0.27, "0 to 0.3 eV": 0.096, "0 to 1.5 eV": 0.11}, "shares_at_the_fermi_level_percent": {"O 2p": 80, "Fe 3d": 13, "Mn 3d": 3, "Sr 4d": 1, "the rest": 4}, "states_at_the_fermi_level_per_eV_per_atom_of_its_element": {"Sr 4d": 0.004, "Ca 3d": 0.004, "Mn 3d": 0.072, "Fe 3d": 0.1, "O 2p": 0.16}}, "structure": {"cell": {"a": 7.639, "b": 10.85, "c": 10.873}, "sites": [["Sr", "2a", 0, 0, 0], ["Sr", "2a", 0, 0, 0.4992], ["Sr", "2b", 0.5, 0, -0.001], ["Sr", "4d", 0, 0.2484, 0.2498], ["Sr", "4e", 0.5, 0.2489, 0.2499], ["Ca", "2b", 0.5, 0, 0.4986], ["Mn", "4c", 0.2509, 0, 0.2505], ["Fe", "4c", 0.2509, 0, 0.7488], ["Fe", "8f", 0.2508, 0.2491, 0.4996], ["O", "2a", 0, 0, 0.237], ["O", "2a", 0, 0, 0.7424], ["O", "2b", 0.5, 0, 0.2706], ["O", "2b", 0.5, 0, 0.7558], ["O", "4d", 0, 0.2522, 0.509], ["O", "4e", 0.5, 0.2439, 0.4907], ["O", "8f", 0.2636, 0.1245, 0.1255], ["O", "8f", 0.2445, 0.1246, 0.8734], ["O", "8f", 0.2383, 0.124, 0.3747], ["O", "8f", 0.26, 0.1224, 0.6237]], "relaxed_in": "r²SCAN+U (U = 1.7 eV on Mn and 2.5 eV on Fe)", "starting_structure": "a calculated one from the Materials Project"}, "ground_state": {"method": "r²SCAN+U", "program": "our DFT code", "energy_above_hull_meV_per_atom": 19, "magnetic_order": "ferromagnetic"}, "notes_on_the_results": {"notes": ["Within 1.5 eV of the Fermi level the density of states, per eV and atom and averaged over about 0.1 eV, is highest (1.20) at −1.40 eV. It stays above half of that from −2.58 to −0.48 eV, which reaches beyond those 1.5 eV. Within 1.5 eV of the Fermi level it is lowest (0.062) at +0.75 eV.", "The remaining notes are on the crystal's structure and ground state.", "The electrons with a U may settle in several states, and this is the lowest that a search found in this cell.", "The crystal comes out as a metal with its U, which suits insulators: a U favours moments, and an order of charges or orbitals that would open a gap can be missed."]}, "run_times": {"this_property": ["Our DFT code, r²SCAN+U single point with density of states, 2 runs (40 atoms, 5×5×5 k-mesh, 9×9×9 k-mesh for the density of states, spin-polarised): 9.2 to 18 min each on 16 vCPUs (AMD EPYC).", "Of these, the runs added for the analysis of the shells (methods run: r²SCAN+U) used 4.8 vCPU-hours.", "Of these, the runs added for the analysis of the Fermi level (methods run: r²SCAN+U) used 2.5 vCPU-hours.", "A calculation may also rest on runs that weren't added for it."]}}